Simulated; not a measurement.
{"formula": "ScWN3", "space_group": "P2_1/m", "property": "lattice thermal conductivity", "of": {"temperature_K": 300}, "method": {"name": "the phonons' Boltzmann equation with three-phonon, four-phonon and isotope scattering, and wave-like tunnelling between branches, on forces from r²SCAN", "program": "The DFT code, phono3py 4.13 and FourPhonon 1.3, with our own scripts for the force constants", "known_error": "In our test of r²SCAN near 300 K on 44 crystals that are bonded in three dimensions, it lay typically 13% above single crystals' measured values and 50% above polycrystals', and one in ten was off by a factor of 2."}, "notes": ["The conductivity is a mean over directions, for the perfect lattice as it is at 0 K, whether or not that survives to this temperature.", "The force constants were fitted to the forces in 142 randomly displaced supercells, with Born charges found by perturbation theory with r²SCAN.", "The strongest bonds set the cubic forces' share, which says little of a loosely held atom.", "The carriers' medians are weighted by the heat that each mode carries, and that of the free path needn't be the product of the other two. These medians follow whichever modes still carry the heat, so more scattering can raise them.", "The carriers' speed along a direction is only its part that way, and the figures that name no direction are of the mean.", "Branches are counted from the lowest at each wavevector.", "The phonons' mesh has 945 wavevectors, and a listed mode's share of the heat is that of all its equivalent wavevectors together. The modes nearest Γ also stand for the longer waves that the mesh misses, so their shares, and those of the lowest frequencies, depend on the mesh.", "Tunnelling between branches is in the conductivity, and is left out of the shares of the heat and of the medians.", "The crystal is taken as perfectly ordered, and any mixing of its elements on one kind of site, as in a solid solution, would usually lower the conductivity, and greatly if their masses differ widely.", "Wavevectors q are in the reciprocal axes of the conventional cell.", "The values leave out spin–orbit coupling.", "The remaining notes are on the crystal's structure and ground state.", "The gap in r²SCAN is typically 20 to 30% too narrow, by our tests."], "values": {"conductivity_W_per_m_K": 12, "conductivity_by_axis_W_per_m_K": {"a": 9.4, "b": 19, "c": 7.0}, "principal_conductivities_W_per_m_K": [6.9, 9.7, 19], "isotopically_pure_conductivity_W_per_m_K": 12, "conductivity_in_100_nm_grains_W_per_m_K": 7.5, "conductivity_by_axis_within_one_100_nm_grain_W_per_m_K": {"a": 5.5, "b": 13, "c": 3.7}, "frequency_below_which_heat_is_carried_in_100_nm_grains_cm-1": {"50%": 101, "90%": 306}, "percent_of_heat_by_the_lowest_three_branches_in_100_nm_grains": 53, "lattice_thermal_diffusivity_mm2_per_s": 5.5, "isochoric_heat_capacity_MJ_per_m3_K": 2.18, "heat_carriers": {"median_free_path_nm": 42, "median_speed_km_per_s": 3.0, "median_lifetime_ps": 14, "percent_of_heat_capacity_that_carries_half_the_heat": 1.7}, "heat_carriers_along_the_best_direction": {"median_speed_km_per_s": 2.6, "median_lifetime_ps": 9.5, "percent_of_heat_capacity_that_carries_half_the_heat": 2.3}, "heat_carriers_along_the_worst_direction": {"median_speed_km_per_s": 2.0, "median_lifetime_ps": 23, "percent_of_heat_capacity_that_carries_half_the_heat": 0.41}, "frequency_below_which_heat_is_carried_cm-1": {"50%": 69, "90%": 225}, "percent_of_heat_by_frequency_cm-1": {"0 to 50": 34, "50 to 100": 31, "100 to 150": 15, "150 to 200": 8, "200 to 250": 3, "250 to 300": 2, "300 to 350": 2, "over 350": 5}, "percent_of_heat_by_branch": {"1": 22, "2": 28, "3": 17, "4": 6, "5": 8, "6": 3, "7 to 30": 15}, "modes_that_carry_the_most_heat": [{"branch": 2, "at": "q = (0, 0, 1/7)", "equivalent_wavevectors": 2, "frequency_cm-1": 18, "speed_km_per_s": 3.2, "lifetime_ps": 260, "percent_of_heat": 2.7}, {"branch": 2, "at": "q = (1/9, 0, −1/7)", "equivalent_wavevectors": 2, "frequency_cm-1": 24, "speed_km_per_s": 3.7, "lifetime_ps": 140, "percent_of_heat": 1.9}, {"branch": 3, "at": "q = (0, 1/15, 0)", "equivalent_wavevectors": 2, "frequency_cm-1": 41, "speed_km_per_s": 5.8, "lifetime_ps": 52, "percent_of_heat": 1.9}, {"branch": 2, "at": "q = (1/9, 1/15, −1/7)", "equivalent_wavevectors": 4, "frequency_cm-1": 40, "speed_km_per_s": 3.8, "lifetime_ps": 73, "percent_of_heat": 1.8}, {"branch": 3, "at": "q = (1/9, 0, 0)", "equivalent_wavevectors": 2, "frequency_cm-1": 42, "speed_km_per_s": 5.5, "lifetime_ps": 51, "percent_of_heat": 1.7}, {"branch": 3, "at": "q = (0, 1/15, 1/7)", "equivalent_wavevectors": 4, "frequency_cm-1": 52, "speed_km_per_s": 5.8, "lifetime_ps": 28, "percent_of_heat": 1.7}, {"branch": 1, "at": "q = (0, 1/15, 0)", "equivalent_wavevectors": 2, "frequency_cm-1": 16, "speed_km_per_s": 2.6, "lifetime_ps": 220, "percent_of_heat": 1.6}, {"branch": 2, "at": "q = (1/9, 1/15, 0)", "equivalent_wavevectors": 4, "frequency_cm-1": 35, "speed_km_per_s": 3.3, "lifetime_ps": 76, "percent_of_heat": 1.5}], "heat_capacity_weighted_anharmonic_linewidth_percent_of_frequency": 1.6, "cubic_forces_at_classical_thermal_displacements_percent_of_harmonic": 13, "four_phonon_percent_of_heat_carrying_phonons_scattering": 6, "tunnelling_percent_of_conductivity": 2}, "structure": {"cell": {"a": 5.458, "b": 3.319, "c": 7.559, "beta": 99.1}, "sites": [["Sc", "2e", 0.2328, 0.25, 0.4198], ["W", "2e", 0.3237, 0.25, 0.8229], ["N", "2e", 0.0397, 0.25, 0.6559], ["N", "2e", 0.5338, 0.25, 0.654], ["N", "2e", 0.6948, 0.25, 0.0559]], "relaxed_in": "r²SCAN", "starting_structure": "a calculated one from the Alexandria database"}, "ground_state": {"method": "r²SCAN", "program": "dft", "energy_above_hull_meV_per_atom": 28, "magnetic_order": "none"}, "notes_on_the_results": {"notes": ["The direction of the lowest principal value lies 10° from c.", "The conductivity would be 7% higher without four-phonon scattering, and 4% lower in the relaxation-time approximation.", "Our own correction for the longest sound waves, which phono3py's mesh samples poorly, gives 11% of the conductivity.", "The grains' walls are taken to scatter every phonon. The conductivity in grains includes 0.25 W/(m K) of tunnelling, which was calculated again with the walls' scattering added to the modes' widths. The values by axis within one grain include tunnelling.", "By the fitted force constants, the lowest optical mode at Γ is 80 cm⁻¹, moving the atoms mostly along a, with 88% of its kinetic energy on W; and the lowest mode of the waves that double the cell, at q = (0, 0, 1/2), is 23 cm⁻¹, moving the atoms mostly along a, with 62% of its kinetic energy on W, 23% on Sc and 15% on N. Under 40 cm⁻¹ the fit can be off by tens of cm⁻¹, and can hide a weak instability. A mode can be low because its atoms are heavy, so these shares needn't show which atom is held most loosely.", "A separate calculation of its harmonic spectrum, by frozen waves, found no imaginary mode at its own wavevectors."]}, "run_times": {"this_property": ["Drawing of randomly displaced supercells: 2 s on 4 vCPUs (AMD EPYC).", "r²SCAN single point, 94 runs: from 11 s (30 atoms, 12 k-points) to 28 s (40 atoms, 12 k-points) on 4 vCPUs (AMD EPYC), summing to 33 min.", "r²SCAN single point, 52 runs: from 8 s (50 atoms, 9 k-points) to 22 s (50 atoms, 3×3×3 k-mesh) on 16 vCPUs, summing to 10 min.", "r²SCAN DFPT permittivity and Born charges with their ground state (10 atoms, 168 k-points, further k-points of its own for the field's response): 38 s on 16 vCPUs (AMD EPYC).", "phono3py and FourPhonon, phonon Boltzmann transport with three-phonon scattering and randomly sampled four-phonon processes, after a fit of force constants to given forces (10 atoms, 945 three-phonon q-points): 6.3 min on 16 vCPUs (AMD EPYC).", "Together these used 6.7 vCPU-hours."]}}